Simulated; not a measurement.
{"formula": "BaCuAsSe3", "space_group": "P2_1/m", "property": "band gap under pressure", "method": {"name": "r²SCAN+rVV10, from cells of slightly less and more volume with the shape and atoms relaxed, at 0 K", "program": "dft", "known_error": "In our tests of r²SCAN on nine mostly stiff crystals without moments, the gap's dE/d ln V was on average 1.0 eV from the measured one and its dE/dP 7 meV per GPa, though a soft crystal's error per GPa can be many times that."}, "notes": ["The remaining notes are on the crystal's structure and ground state.", "r²SCAN+rVV10 puts Cu's and Ag's filled d levels too high, so such a compound's gap is typically 0.6 to 1.1 eV too narrow, and can close."], "caution": "Some of these results are doubtful; see the notes after them.", "values": {"gap_slope_with_pressure_meV_per_GPa": 60.3, "gap_slope_with_log_volume_eV": -2.83, "least_direct_gap_slope_with_log_volume_eV": -3.28, "hydrostatic_bulk_modulus_GPa": 46.9}, "structure": {"cell": {"a": 8.471, "b": 4.046, "c": 9.064, "beta": 106.54}, "sites": [["Ba", "2e", 0.1981, 0.25, 0.2572], ["Cu", "2e", 0.0724, 0.25, 0.5842], ["As", "2e", 0.6681, 0.25, 0.1429], ["Se", "2e", 0.1211, 0.25, 0.8702], ["Se", "2e", 0.5424, 0.25, 0.8423], ["Se", "2e", 0.7723, 0.25, 0.4605]], "relaxed_in": "r²SCAN+rVV10", "starting_structure": "a calculated one from the Alexandria database"}, "ground_state": {"method": "r²SCAN+rVV10", "program": "dft", "energy_above_hull_meV_per_atom": 99, "band_gap_eV": 0.17, "magnetic_order": "none"}, "notes_on_the_results": {"notes": ["With 1% less and more volume (steps of 0.01 in ln V), and the shape and atoms relaxed, the pressure changes by +0.48 and −0.46 GPa, which is a bulk modulus of 46.9 GPa. Each 1% of volume changes a by 0.54%, b by 0.21% and c by 0.22%, and the angles too.", "The r²SCAN+rVV10 gap changes by +27 meV when squeezed and by −29 meV when stretched, so dE/d ln V is −2.83 eV and dE/dP is 60.3 meV per GPa.", "The least direct gap changes by +32 meV when squeezed and by −34 meV when stretched, so its dE/d ln V is −3.28 eV and its dE/dP is 70.0 meV per GPa.", "Its elastic constants didn't settle whether the structure is mechanically stable, and these results are for it with its symmetry kept."]}, "run_times": {"this_property": ["r²SCAN+rVV10 relaxation in a fixed cell, 9 runs (12 atoms, 144 k-points): from 8 s (1 step) to 31 s (6 steps) on 16 vCPUs, summing to 3.2 min.", "r²SCAN+rVV10 single point with band energies, 3 runs (12 atoms): from 13 s (80 k-points, bands at 137 k-points) to 27 s (72 k-points, bands at 146 k-points) on 16 vCPUs, summing to 54 s.", "Together these used 66 vCPU-minutes."]}}